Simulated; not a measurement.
{"formula": "NbV2Mo", "space_group": "Pmma", "property": "relaxed structure and formation energy", "method": {"name": "r²SCAN", "program": "dft", "known_error": "On alloys and other crystals with few anions or none in our tests, it missed measured formation enthalpies by 0.05 eV per atom and volumes by 1.5% on average. Its competing phases and elements may have used any of our builds. Put on one zero, their energies agreed within 0.13 meV per atom in nine of ten, but about one magnetic run in fifty ended in another state."}, "notes": ["A learned potential took the relaxation's first steps, and DFT finished it. No distortion of lower symmetry was looked for, except any that an order of spins or orbitals brings, so the crystal may be unstable against one.", "The hull is built from a list of measured and predicted phases of these elements, in the same method. Most of those were relaxed by a learned potential and then loosely by DFT, which in a few left the potential's cell as it was.", "In our tests the cohesive energies of 22 transition metals missed by 0.4 eV per atom on average, and a compound carries its elements' errors in proportion.", "The states at the Fermi level are averaged over about 0.1 eV.", "A label such as V1 counts that element's sites, in the structure's order.", "The formation energy is relative to bcc Nb, bcc V and bcc Mo.", "Our list of phases has no other structure of this formula, so none was compared."], "values": {"formation_energy_eV_per_atom": -0.038, "energy_above_hull_meV_per_atom": 70, "cohesive_energy_eV_per_atom": 5.39, "band_gap_eV": 0.0, "states_at_fermi_level_per_eV_per_atom": 1.02, "unenhanced_sommerfeld_coefficient_mJ_per_K2_per_mol_of_atoms": 2.41, "density_g_per_cm3": 8.03, "volume_Å3_per_atom": 15.03, "magnetic_order": "none", "list_of_orders": [{"order": "parallel spins (0.2 μB on V)", "energy_meV_per_magnetic_atom": -1.0}, {"order": "no moments", "energy_meV_per_magnetic_atom": 0}], "dimensions_of_bonding": 3, "is_polar": false, "nearest_neighbours_Å": {"V–V": 2.44, "Nb–Mo": 2.7, "V–Mo": 2.7}, "neighbours": {"Nb": "6 Mo (4 at 2.70 and 2 at 3.24 Å), 4 V (2 at 2.71 and 2 at 3.08 Å) and 4 Nb (2 at 2.88 and 2 at 3.13 Å)", "V1": "10 V at 2.44 to 3.13 Å, 2 Nb at 2.71 Å and 2 Mo at 3.16 Å", "V2": "10 V at 2.54 to 3.13 Å, 2 Mo at 2.70 Å and 2 Nb at 3.08 Å", "Mo": "4 V (2 at 2.70 and 2 at 3.16 Å), 6 Nb (4 at 2.70 and 2 at 3.24 Å) and 4 Mo (2 at 2.80 and 2 at 3.13 Å)"}, "lowest_mixture_of_other_formulas": [{"formula": "Nb2V3Mo", "space_group": "R-3m", "share_of_atoms": 0.75, "formation_energy_eV_per_atom": -0.1, "structure_is_from": "Alexandria"}, {"formula": "VMo", "space_group": "Pm-3m", "share_of_atoms": 0.25, "formation_energy_eV_per_atom": -0.13, "structure_is_from": "OQMD"}], "energy_above_that_mixture_meV_per_atom": 70}, "structure": {"cell": {"a": 3.126, "b": 4.409, "c": 8.725}, "sites": [["Nb", "2e", 0.25, 0, 0.1389], ["V", "2e", 0.25, 0, 0.6075], ["V", "2f", 0.25, 0.5, 0.3851], ["Mo", "2f", 0.25, 0.5, 0.867]], "relaxed_in": "r²SCAN", "before_relaxation": {"source": "a calculated one from the Alexandria database", "space_group": "Pmma", "cell": {"a": 3.148, "b": 4.441, "c": 8.755}, "sites": [["Nb", "2e", 0.25, 0, 0.1386], ["V", "2e", 0.25, 0, 0.6083], ["V", "2f", 0.25, 0.5, 0.385], ["Mo", "2f", 0.25, 0.5, 0.8667]]}}, "notes_on_the_results": {"notes": ["This is the lowest state found from nine collinear starts. The list's distances and energies, per magnetic atom, are from rougher runs with fewer k-points, on the structure relaxed from parallel spins. With the two compared states relaxed and with the full k-points, the lowest of them loses its moments. The atoms that count as magnetic here are half of the V."]}, "run_times": {"relaxation_and_ground_state": ["The learned potential PET-OMat, first guess at the structure, which DFT may not use (8 atoms): 13 s on 4 vCPUs (Intel Xeon).", "r²SCAN single point, 13 runs (8 atoms): from 6 s (288 k-points, light settings) to 47 s (252 k-points, spin-polarised, light settings) on 4 vCPUs (Intel Xeon), summing to 5.1 min.", "r²SCAN single point, 15 runs (spin-polarised): from 8 s (16 atoms, 126 k-points, light settings) to 51 s (16 atoms, 144 k-points, light settings) on 16 vCPUs, summing to 5.5 min.", "r²SCAN relaxation (8 atoms, 288 k-points, 7 steps): 19 s on 16 vCPUs (Intel Xeon).", "r²SCAN single point with band energies (8 atoms, 378 k-points, bands at 318 k-points): 7 s on 16 vCPUs (Intel Xeon).", "Together these used 1.9 vCPU-hours."]}}